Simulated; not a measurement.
{"formula": "Co2NiIr", "space_group": "I-4m2", "property": "optical response and colour of a metal", "method": {"name": "r²SCAN", "program": "dft", "known_error": "In our tests on 21 metals, its reflectance near 633 nm missed the measured one by 4 percentage points in the median, but by 19 to 28 in copper, TiN and AuAl₂, and in an earlier test by 38 in VN."}, "notes": ["The spectrum is that of independent particles, without local fields or spin–orbit coupling. The free electrons' damping isn't calculated, but taken as 0.1 eV. The transitions between bands are smeared by 0.1 eV, and their lifetimes, which would smooth peaks and dips, are left out.", "A reflectance is a flat surface's at normal incidence, and the colour is that of its mirror reflection in daylight. They and ε are means over polarisations. The film is free-standing and has that mean ε, and the sunlight is AM1.5G. The sphere is far smaller than the wavelength, and a value for a range is a mean over photon energy.", "These are the figures of the magnetic order that is given, and can change much with that order. The plasma energy and colour can be far off if the moments are false.", "The lowest plasmon is taken as the first energy at which ε₁ rises through zero with an ε₂ under 2, or under 5 if that zero is sharp.", "The remaining notes are on the crystal's structure and ground state.", "r²SCAN puts the magnetic metals Cr, Fe and Co too low in energy beside many of their compounds, so one that has been made can seem unstable, most of all where that element is among its competing phases.", "The magnetic orders were compared without spin–orbit coupling, which is strong on Ir, and can change which is lowest.", "r²SCAN can give a metal moments that are too large, or that the real one lacks, and can choose the wrong order."], "structure": {"cell": {"a": 3.642, "c": 7.14}, "sites": [["Co", "2a", 0, 0, 0], ["Co", "2c", 0, 0.5, 0.25], ["Ni", "2b", 0, 0, 0.5], ["Ir", "2d", 0, 0.5, 0.75]], "relaxed_in": "r²SCAN", "starting_structure": "a calculated one from the Alexandria database"}, "values": {"unscreened_plasma_energy_of_free_electrons_eV": 5.69, "least_unscreened_plasma_energy_over_polarisations_eV": 5.51, "polarisation_of_plasmon_and_onset": "none, as they are those of the mean ε", "lowest_plasmon_eV": null, "interband_onset_eV": null, "reflectance_percent": {"450 nm": 63, "550 nm": 63, "633 nm": 64, "650 nm": 65}, "permittivity_at_633_nm": {"ε1": -7.0, "ε2": 29}, "interband_ε2": {"0.5 eV": 78, "0.75 eV": 58, "1 eV": 51, "1.25 eV": 38, "1.5 eV": 37, "2 eV": 29, "3 eV": 20, "5 eV": 6.0}, "plasmonic_quality_−ε1/ε2_at_633_nm": 0.24, "colour_CIELAB": {"L*": 84, "a*": 0, "b*": 0, "C*": 0}, "sunlight_absorbed_by_an_opaque_piece_percent": 32, "daylight_through_a_10_nm_film_percent": 14, "width_of_hyperbolic_range_eV": 0.0, "absorption_of_a_small_sphere_in_water_um2_per_um3": {"400 to 700 nm": 10, "700 to 1350 nm": 3.5}, "mean_interband_ε2_from_800_to_2500_nm": 50}, "ground_state": {"method": "r²SCAN", "program": "dft", "energy_above_hull_meV_per_atom": 13, "magnetic_order": "ferromagnetic"}, "notes_on_the_results": {"notes": ["The free electrons' plasma energy is 5.69 eV (5.8 across c and 5.5 along c). The mean ε₁ first rises through zero at 8.95 eV, but with an ε₂ of 3.2 that is too damped to count as a plasmon. With such a loss a zero counts only if its width is under a fifth of its energy, and this one's width is more than that energy. The mean ε has no plasmon up to 24 eV.", "The mean ε₂ of the transitions between bands is already over 1 at 0.3 eV, the lowest energy that is looked at, so no onset is given.", "The absorption of a small sphere of it in water has no strong, clear peak between 0.5 and 5 eV, but rises to 86 μm² per μm³ by 5 eV. The sphere's plasmon needs ε₁ near −3.5 and a small ε₂."]}, "run_times": {"this_property": ["r²SCAN single point with independent-particle optics (4 atoms, 4,500 k-points, 2,250-point k-mesh for the optics, 76 bands, k·p interpolation between the k-points, spin-polarised): 5.0 min on 4 vCPUs (Intel Xeon)."]}}